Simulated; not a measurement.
{"material": "amorphous Si₄₆Li₂₅Al₂₁B₈ oxide", "family": "silicate glasses and oxynitrides", "design": {"base": "Si", "second": "Al", "second_percent": 21, "third": "Li", "third_percent": 25, "fourth": "B", "fourth_percent": 8, "nitrogen": 0}, "nominal_atomic_percent": {"Al": 8.47, "B": 3.23, "Li": 10.08, "O": 59.68, "Si": 18.55}, "method": "The learned potential PET-MAD-S 1.6 cooled 6 melts of about 101 atoms (starting temperature 4000 to 4500 K) at 110 to 120 K/ps, with its pressure corrected to DFT's, to 45% of their starting temperature, and then to 300 K in a few ps. r²SCAN+rVV10 then relaxed each glass's atoms and volume at 0 K. Springs kept the hot anions from pairing. So fast a quench leaves more disorder than a real glass has, and the composition may really crystallise or unmix. VASP then calculated the cells in r²SCAN+rVV10 at one k-point, without spin. A cell counts as relaxed if no force is over 0.15 eV/Å. A learned potential proposes how the ions follow a strain or a field, and directions in which it slides are pinned. That can leave one cell's modulus a fifth too high. The moduli are Voigt's averages, an upper bound. Neighbours are counted within 1.32 times the cation's usual distance to its three nearest anions, and their means are over the cations. The mean bond length averages each kind of bond's median. The formation energy is from the elements' crystals and molecules, whose runs had their own cutoff and k-meshes, with no correction. The electrons' responses are plain r²SCAN's. The spectrum is of independent electrons on a finer mesh, with the empty bands raised by HSE06's shift. Tauc's line is fitted where α is 30,000 to 200,000 per cm, and no gap is given where it ends well below the cells' lowest transitions. The index is at 633 nm, from ε∞ in a finite field, with that spectrum's dispersion.", "check_against_measurements": {"summary": "Against measurements on dense films and bulk glasses of oxides and oxynitrides, this method's mean error, and its root-mean-square error in a change, were: density 1% low and 5% (45 cases); Young's modulus 18% low and 21% (29 cases); index 1% high and 3% (34 cases); dielectric constant κ 3% low and 37% (76 cases); Tauc gap 13% low and 23% (31 cases, and 1 with no value). Over amorphous materials of all sorts, they were 1% high and 2% for 50 bond lengths, and 1% high and 13% for 53 coordination numbers. No formation energy or thermal conductivity was compared.", "properties": {"density": {"bar": "met", "least_change_taken_as_resolved": "12%"}, "Young's modulus": {"bar": "missed, with an error in a change of 21% (23% among films), against a bar of 11% and 64% for predicting no change", "least_change_taken_as_resolved": "26%"}, "refractive index": {"bar": "missed, with an error in a change of 4.1% among films, against a bar of 3.5% and 19% for predicting no change", "least_change_taken_as_resolved": "7%"}, "dielectric constant κ": {"bar": "missed, with an error in a change of 37% (45% among films), against a bar of 15% and 90% for predicting no change", "least_change_taken_as_resolved": "57%"}, "Tauc gap": {"bar": "missed, with an error in a change of 23%, against a bar of 9% and 39% for predicting no change", "least_change_taken_as_resolved": "26%"}, "mean bond length": {"bar": "missed, with an error in a change of 2.7% among films, against a bar of 2% and 22% for predicting no change", "least_change_taken_as_resolved": "4%"}, "mean coordination number": {"bar": "missed, with an error in a change of 13% (15% among films), against a bar of 10% and 69% for predicting no change", "least_change_taken_as_resolved": "17%"}}}, "density_g_per_cm3": {"mean": 2.341, "standard_error": 0.031, "cells": 6}, "youngs_modulus_gpa": {"mean": 68.05, "standard_error": 2.973, "cells": 6}, "refractive_index": {"mean": 1.516, "standard_error": 0.009, "cells": 4}, "static_dielectric_constant": {"mean": 5.6, "standard_error": 0.247, "cells": 4}, "tauc_gap_ev": {"mean": 6.834, "standard_error": 0.06, "cells": 4}, "mean_coordination": {"mean": 3.836, "standard_error": 0.019, "cells": 6}, "mean_bond_length_angstrom": {"mean": 1.727, "standard_error": 0.003, "cells": 6}, "formation_energy_ev_per_atom": {"mean": -2.913, "standard_error": 0.007, "cells": 6}, "reuss_lower_bound_on_youngs_modulus_gpa": 60.962, "neighbours": {"Al": {"O": {"number": 4.059, "median_distance_angstrom": 1.755}}, "B": {"O": {"number": 2.95, "median_distance_angstrom": 1.369}}, "Li": {"O": {"number": 3.607, "median_distance_angstrom": 2.007}}, "O": {"Al": {"number": 0.573, "median_distance_angstrom": 1.755}, "B": {"number": 0.163, "median_distance_angstrom": 1.369}, "Li": {"number": 0.609, "median_distance_angstrom": 2.007}, "Si": {"number": 1.247, "median_distance_angstrom": 1.624}}, "Si": {"O": {"number": 4.018, "median_distance_angstrom": 1.624}}}, "spectrum": {"note": "Near and below the gap it includes the defect states that so fast a quench leaves.", "photon_energy_ev": [5.8, 6.3, 6.8, 7.3, 7.8, 8.3, 8.8, 9.3, 9.8], "epsilon_2": [0.0, 0.004, 0.019, 0.059, 0.159, 0.33, 0.526, 0.8, 1.087]}, "notes_on_the_results": {"remarks": ["HSE06's highest filled and lowest empty levels at Γ, which may be a defect's, lie 6.21, 6.34, 6.13, 6.12 eV apart in the cells. It puts the six levels on each side of the gap 1.15 eV further apart, on average, than r²SCAN does.", "Tauc's line is fitted to the cells' mean r²SCAN spectrum of independent electrons, raised by that much, where α is 30,000 to 200,000 cm⁻¹. α first reaches 10,000 cm⁻¹ at 7.15 eV and 100,000 cm⁻¹ at 8.50 eV.", "The cells' own indices are 1.541, 1.510, 1.496, 1.516, and those cells' mean density is 2.326 g/cm³."]}, "run_times": ["melt and quench on the learned potential PET-MAD-S 1.6 (with VASP's single points, to correct its pressure), 6 runs (99 to 102 atoms): 3,726 to 8,133 s each on 4 vCPUs (AMD EPYC, Intel Xeon).", "r²SCAN+rVV10 relaxation in VASP, 6 runs (99 to 102 atoms): 188 to 736 s each on 16 vCPUs (AMD EPYC, Intel Xeon).", "r²SCAN response to a field in VASP, 4 runs (99 to 102 atoms): 677 to 1,255 s each on 16 vCPUs (AMD EPYC, Intel Xeon).", "r²SCAN+rVV10 force constants in VASP, 4 runs (99 to 102 atoms): 472 to 837 s each on 16 vCPUs (AMD EPYC, Intel Xeon).", "r²SCAN+rVV10 elastic constants in VASP, 6 runs (99 to 102 atoms): 693 to 1,014 s each on 16 vCPUs (AMD EPYC, Intel Xeon).", "HSE06 levels in VASP, 4 runs (99 to 102 atoms): 113 to 251 s each on 16 vCPUs (AMD EPYC, Intel Xeon).", "r²SCAN optical spectrum in VASP, 4 runs (99 to 102 atoms): 373 to 736 s each on 16 vCPUs (AMD EPYC, Intel Xeon).", "r²SCAN response to a field in VASP (again, by damped steps, as the Born charges had missed their sum rule) (102 atoms): 2,191 s on 16 vCPUs (AMD EPYC)."]}